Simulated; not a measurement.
{"series": "Crystals of M(dmamp)2(NtBu)Cl (dmamp is CN(C)CC(C)(C)[O-]; NtBu is CC(C)(C)[N-2])", "what_changes": "the metal M, or the crystal's form", "about": "These values are gathered from the members' own records, and the series may have further members that aren't given here. A pair of members is compared in the methods that have both. The methods disagree on it if two put it in opposite orders, each by more than any stated margin, and it's otherwise too close to tell if one is within that margin. Signs are counted likewise. A percentage is null where the mean size is within the margin. Agreement between methods doesn't show that they're right.", "quantities": [{"quantity": "the static energy of sublimation, in kJ/mol", "methods_and_checks": ["Plane-wave PAW DFT in VASP 6.6.1, at 520 eV, without spin–orbit coupling. rev-vdW-DF2 relaxed the crystal, with its cell and in its starting symmetry unless a mode at Γ proved clearly unstable, and the free molecule. r²SCAN-D4, r²SCAN+rVV10 and, in all but the dearest crystals, PBE0-D4 are single points on those structures. The compound is taken to stay this crystal and to evaporate whole: melting, other crystal forms, the loss of a ligand and decomposition weren't calculated, so a value doesn't show that it can be sublimed. In a check against measurements, rev-vdW-DF2 met our marks for enthalpies and temperatures, but missed our mark for changes between like compounds. They're mostly halides, carbonyls, cyclopentadienyls and β-diketonates, with no amide or alkoxide. Some vibrations, single points and gases' shapes were redone after its first scores. On 69 measured crystals the enthalpy's mean error was 13% in rev-vdW-DF2, 13% in r²SCAN-D4, 19% in r²SCAN+rVV10 and 11% in PBE0-D4, with biases of +8%, +3%, +17% and +3%. Part of that is the measurements', as two of one compound differ by 13% on average, in the 39 that have several. In rev-vdW-DF2 the change between 92 like pairs was off by 14 kJ/mol (81% of its mean size), with the right sign in 40 of the 53 changes of 10 kJ/mol or more. On 29, the kelvins at which a measured pressure is reached were off by 8%, 12%, 8% and 12%, in that order of methods, and the pressures by a mean 1.0, 1.6, 1.0 and 1.7 powers of ten. For the 16 metal-organics, hypothetical packings included, log10 of the calculated pressure over the measured one averaged +1.2, +1.9, +0.1 and +2.4, and 9 M(acac)3's entropies of sublimation were 12 to 20% too high, which r²SCAN+rVV10's high enthalpies offset. Hypothetical packings were off by 24% in 25 enthalpies and 15% in 6 temperatures, in rev-vdW-DF2. The worst temperature, ZrBr4's, was off by -44%."], "members": [{"member": "Nb(dmamp)2(NtBu)Cl in P2_1/c, hypothetical, packed as its analogue in COD 4079060", "rev-vdW-DF2": 123.7, "r²SCAN-D4": 107.9, "r²SCAN+rVV10": 128.2, "PBE0-D4": 101.7}, {"member": "Ta(dmamp)2(NtBu)Cl in P2_1/c, COD 4079060", "rev-vdW-DF2": 124.9, "r²SCAN-D4": 108.0, "r²SCAN+rVV10": 129.1, "PBE0-D4": 102.2}], "agreement": {"margin": 2.0, "all methods": {"on_each_member's_sign": {"agree": 2, "disagree": 0}, "on_each_pair's_order": {"agree": 0, "disagree": 0, "too_close_to_tell": 1}}, "r²SCAN-D4 against rev-vdW-DF2": {"on_each_member's_sign": {"agree": 2, "disagree": 0}, "on_each_pair's_order": {"agree": 0, "disagree": 0, "too_close_to_tell": 1}, "mean_difference": -16.4, "mean_absolute_difference_as_percent_of_the_mean_size": 13.2, "mean_absolute_difference_in_changes_between_members_as_percent_of_their_mean_size": null}, "r²SCAN+rVV10 against rev-vdW-DF2": {"on_each_member's_sign": {"agree": 2, "disagree": 0}, "on_each_pair's_order": {"agree": 0, "disagree": 0, "too_close_to_tell": 1}, "mean_difference": 4.35, "mean_absolute_difference_as_percent_of_the_mean_size": 3.5, "mean_absolute_difference_in_changes_between_members_as_percent_of_their_mean_size": null}, "PBE0-D4 against rev-vdW-DF2": {"on_each_member's_sign": {"agree": 2, "disagree": 0}, "on_each_pair's_order": {"agree": 0, "disagree": 0, "too_close_to_tell": 1}, "mean_difference": -22.4, "mean_absolute_difference_as_percent_of_the_mean_size": 18.0, "mean_absolute_difference_in_changes_between_members_as_percent_of_their_mean_size": null}}}]}